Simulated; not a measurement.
{"formula": "Na3YPu2Te6", "space_group": "C2/m", "property": "refractive index and optical absorption", "method": {"name": "r²SCAN+rVV10 by independent particles, moved to HSE06's gap, without excitons, local fields, phonons or spin–orbit coupling", "program": "dft", "known_error": "We have no test on magnets, and in our tests on 54 other crystals with direct gaps over 1.2 eV, it missed the refractive index measured below the gap by 3% on average."}, "notes": ["Spin–orbit coupling, which is left out, splits a partly filled f shell, and may change the gap and this spectrum markedly.", "The onsets share the error of HSE06's gap. We have no test on such magnets, and in our tests on four magnetic dioxides of actinides HSE06 missed the measured gap by 0.3 eV on average.", "The remaining notes are on the crystal's structure and ground state.", "A partly filled 5f shell has several states in r²SCAN, and a calculation can end in one that is up to 0.1 eV per atom above the lowest, with another gap and another ranking of the magnetic orders.", "With moments on an open 5f shell, the gap in r²SCAN+rVV10 was typically one to two thirds of HSE06's in our tests, both without spin–orbit coupling, which may narrow them.", "r²SCAN+rVV10 can choose the wrong magnetic order, or give one to a crystal that really has none."], "caution": "Some of these results are doubtful; see the notes after them.", "values": {"refractive_index_at_long_wavelengths": 2.53, "electronic_permittivity": 6.38, "refractive_index_at_589_nm": 2.86, "refractive_index_at_589_nm_by_polarisation": {"perpendicular to the ab plane": 2.59, "along a": 2.92, "along b": 3.06}, "birefringence_at_long_wavelengths": 0.223, "birefringence_at_589_nm": 0.466, "abbe_number": null, "onset_of_direct_absorption_at_1_per_μm_eV": 2.1, "onset_above_band_gap_eV": 0.36, "onset_of_direct_absorption_at_10_per_μm_eV": 2.9, "direct_absorption_at_589_nm_per_μm": 1.1, "efficiency_of_an_ideal_solar_cell_0.5_μm_thick_by_direct_absorption_percent": 16.5}, "structure": {"cell": {"a": 7.789, "b": 13.385, "c": 7.807, "beta": 109.24}, "sites": [["Na", "2a", 0, 0, 0], ["Na", "4g", 0, 0.3322, 0], ["Y", "2d", 0, 0.5, 0.5], ["Pu", "4h", 0, 0.1667, 0.5], ["Te", "4i", 0.2509, 0, 0.7377], ["Te", "8j", 0.2429, 0.3358, 0.7384]], "relaxed_in": "r²SCAN+rVV10", "starting_structure": "a calculated one from the Alexandria database"}, "ground_state": {"method": "r²SCAN+rVV10", "program": "dft", "energy_above_hull_meV_per_atom": 0, "magnetic_order": "antiferromagnetic"}, "notes_on_the_results": {"notes": ["Every transition is moved up by 1.16 eV, which makes the least direct gap 1.84 eV, as in HSE06. The band gap in HSE06 is 1.74 eV, and without phonons nothing is absorbed between the two.", "The transition across r²SCAN+rVV10's least direct gap is forbidden or nearly so: its Kane energy 2|p|²/m is under 0.01 eV. The first transition at that point whose mean Kane energy is 1 eV or more lies 1.37 eV higher.", "Some polarisation reaches 1 per μm at 2.08 eV, and at 2.47 eV all of them do, a spread of 0.39 eV. The first polarisation lies at 23° from a and the last nearly perpendicular to the ab plane, 61° apart. In between, the strongest absorption falls back to 1.6 per μm, at 2.17 eV.", "Up to 9 eV, the mean ε₂, smoothed by 0.1 eV, has peaks of 1.2 at 2.4 eV, 7.1 at 4.4 eV and 9.2 at 6.9 eV.", "Light of 589 nm lies above the direct gap, so the index there is the real part of a complex one, which we haven't tested and which can change fast with the wavelength. The mean index rises by 0.1473 from 656 to 486 nm, for an Abbe number of 12.7, which doesn't count, since the crystal absorbs at or near those wavelengths.", "Sunlight (AM1.5G) offers 21.5 mA/cm² above the band gap of 1.74 eV, of which a film 500 nm thick on a mirror, with no reflection at its front, absorbs 12.6 by direct transitions. With only the radiative loss of a perfect absorber with that gap, a film's efficiency would be 16.5%. That is as uncertain as the absorption near the edge.", "The shift exceeds the gap that it corrects, so the strength of the absorption near the edge is uncertain. Where that absorption is strong, the index is uncertain too, even at long wavelengths. In a magnet one shift for all transitions is crude, and those within an ion's own shell, which colour many such crystals, are missing. With Pu, spin–orbit coupling could lower the edge by anything from almost nothing to about 1.2 eV, and no value from this spectrum is corrected for that. If p, d or f levels of Pu and Te form a band edge, spin–orbit coupling mixes them, which can brighten a weak or forbidden transition, though not one that parity forbids, and can shrink the spread between polarisations. r²SCAN+rVV10 misplaces the f levels of Pu, so the transitions from or to them are unreliable.", "The remaining notes are on the crystal's structure and ground state.", "The ground state's moments on plutonium are the spins alone, without the orbital moments that spin–orbit coupling brings. The real moments on plutonium, and their order, may be quite different, or they may vanish.", "The ground state's band edges weren't searched for again with spin–orbit coupling, so its gap with that may be too wide."]}, "run_times": {"this_property": ["HSE06 single point with band energies, 2 runs (24 atoms, 12 k-points, bands at 5 k-points, spin-polarised): 19 to 24 min each on 32 vCPUs (Intel Xeon).", "PBEsol+U single point, 2 runs (24 atoms, 4 k-points, spin-polarised): 54 s to 2.5 min each on 4 vCPUs (Intel Xeon).", "PBEsol+U search for the lowest filling of the orbitals (24 atoms, 4 k-points, spin-polarised, light settings): 9.6 min on 4 vCPUs (Intel Xeon).", "r²SCAN+rVV10 single point with independent-particle optics, 2 runs (24 atoms, 72 k-points, spin-polarised): 9.6 min (1 k-point for the optics, 97 empty bands) and 2.7 h (191 empty bands, k·p interpolation between the k-points) on 16 vCPUs (Intel Xeon).", "Together these used 70 vCPU-hours."]}}